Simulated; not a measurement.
{"material": "amorphous Ta₂Ti₂O₉ on GaN", "family": "amorphous insulators on GaN and silicon carbide", "design": {"channel": "GaN", "host": "Ta", "guest": "Ti", "share": 0.5, "nitrogen": 0}, "what": "band alignment of amorphous Ta₂Ti₂O₉ on GaN(0001)", "method": "The line-up is the mean of 10 stacks in r²SCAN, and the insulator's edges are the median of 6 vibrating cells in dielectric-dependent PBE0. All were quenched with the learned potential PET-MAD. The channel's edges are HSE06's, with spin–orbit coupling. The code is our DFT code, but for the channel's lattice and spin–orbit shift and the permittivity, which are VASP's. The interfaces are abrupt, with no interlayer. A stack has a gap if r²SCAN gives it over 0.3 eV at its one k-point. The others are averaged in, and the barriers are unsound if they are the majority. The optical permittivity is from r²SCAN in VASP.", "check_against_measurements": {"summary": "Barriers for holes were compared with 18 photoemission values from three groups, mostly of simple oxides on GaN. A change of insulator within one group's values was 0.63 eV off, against 1.03 eV for predicting no change, but among the metal oxides alone it was hardly better than predicting no change. Barriers for electrons failed the same check (1.6 eV off, no better than no change), and oxynitrides, the interface's own dipole and the other properties are unchecked.", "properties": {"barrier for holes": {"bar": "missed, with an error in a change of 0.63 eV, where 0.5 was allowed and predicting no change gives 1.03", "least_change_taken_as_resolved": "0.65 eV"}}, "failed": {"barrier for electrons": "an error in a change of 1.63 eV, against a bar of 0.50 and 1.60 for predicting no change"}}, "caveats": ["The hybrid's gaps of these glasses can miss those of real films by about 2 eV either way. Silica's is 9.9 eV against a measured 8.9 (Afanas'ev and Stesmans, 2000), and MgO's barriers on GaN are 2.3 eV for holes and 0.1 for electrons, against a measured 1.2 and 2.8 (Supardan and colleagues, 2019)."], "caution": "Some of these results are doubtful; see the notes after them.", "against_photoemission": "This very pair wasn't compared. In the check's Ta₂O₅ on GaN, the insulator's conduction edge over the channel's valence edge is 0.78 eV above one group's measured value, and the barrier for holes is 0.44 eV above one group's measured value. In the check's TiO₂ on GaN, the insulator's conduction edge over the channel's valence edge is 0.53 eV above one group's measured value, and the barrier for holes is 0.34 eV above one group's measured value. This design may miss by another amount.", "percent_of_stacks_with_a_gap": 100.0, "channel_gap_ev": 3.154, "values": {"electron_barrier_ev": 0.936, "hole_barrier_ev": 1.061, "insulator_gap_ev": 5.152, "density_g_cm3": 5.246, "optical_permittivity": 4.205}, "standard_errors_of_sampling": {"electron_barrier_ev": 0.072, "hole_barrier_ev": 0.08, "insulator_gap_ev": 0.103, "density_g_cm3": 0.046, "optical_permittivity": 0.071}, "definitions": "The barrier for holes is the channel's valence edge less the insulator's, and that for electrons is the insulator's conduction edge less the channel's. By our own rule, the glass's valence edge passes over one filled level for every 20 anions, which in oxides usually puts it 0.2 to 0.7 eV under the highest, and with nitrogen can put it further. Its conduction edge passes over up to as many empty levels that are spread over fewer than ten atoms.", "notes_on_the_results": {"known_limit": "Against 12 measured cases on GaN and SiC, ten of this method's conduction edges were within about 0.8 eV, as often high as low. MgO's was about 3 eV too low, and that of an oxide of Al and Ti 1.5 eV too high. So a change in the barrier for electrons between insulators was no better than predicting none. "}, "run_times": ["r²SCAN and HSE06 on the channel's crystal in our DFT code (4 atoms): 11 s on 16 vCPUs (Intel Xeon).", "melt, quench and vibrations of the glass with PET-MAD, 6 runs (104 atoms): 1,567 to 2,513 s each on 4 vCPUs (AMD EPYC).", "r²SCAN relaxation of the glass in our DFT code, 6 runs (104 atoms): 155 to 322 s each on 16 vCPUs (AMD EPYC, Intel Xeon).", "levels of the glass in our DFT code, once with HSE06 and twice with dielectric-dependent PBE0, 6 runs (104 atoms): 269 to 443 s each on 16 vCPUs (AMD EPYC, Intel Xeon).", "melt and quench of the insulator on the channel with PET-MAD, 10 runs (281 atoms): 1,079 to 3,515 s each on 16 vCPUs (AMD EPYC).", "r²SCAN relaxation of the stack in our DFT code, 10 runs (371 atoms): 347 to 838 s each on 16 vCPUs (AMD EPYC, Intel Xeon)."]}